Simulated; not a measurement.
{"material": "amorphous Al₂Zr₂O₇ on 4H-SiC", "family": "amorphous insulators on GaN and silicon carbide", "design": {"channel": "4H-SiC", "host": "Al", "guest": "Zr", "share": 0.5, "nitrogen": 0}, "what": "one periodic stack of amorphous Al₂Zr₂O₇ and 4H-SiC(0001), with two interfaces", "formula": "Al18Zr18C120H24O75Si120", "method": "Quenched from the melt with the learned potential PET-MAD, and partly relaxed in r²SCAN with the channel's inner planes held. The barriers use this stack's line-up, HSE06 edges for the channel, and dielectric-dependent PBE0 edges for the vibrating glass. The channel is two mirrored halves, whose backs are capped with hydrogen and face each other across a gap.", "check_against_measurements": {"summary": "Barriers for holes were compared with 18 photoemission values from three groups, mostly of simple oxides on GaN. A change of insulator within one group's values was 0.63 eV off, against 1.03 eV for predicting no change, but among the metal oxides alone it was hardly better than predicting no change. Barriers for electrons failed the same check (1.6 eV off, no better than no change), and oxynitrides, the interface's own dipole and the other properties are unchecked.", "properties": {"barrier for holes": {"bar": "missed, with an error in a change of 0.63 eV, where 0.5 was allowed and predicting no change gives 1.03", "least_change_taken_as_resolved": "0.65 eV"}}, "failed": {"barrier for electrons": "an error in a change of 1.63 eV, against a bar of 0.50 and 1.60 for predicting no change"}}, "known_limit": "Against 12 measured cases on GaN and SiC, ten of this method's conduction edges were within about 0.8 eV, as often high as low. MgO's was about 3 eV too low, and that of an oxide of Al and Ti 1.5 eV too high. So a change in the barrier for electrons between insulators was no better than predicting none.", "caveats": ["By our own rule, a cell is partly crystallised if its cations' strongest Bragg peak is over half a perfect crystal's. Glassy ones have 0.15 to 0.4 of it, and some lie between.", "The hybrid's gaps of these glasses can miss those of real films by about 2 eV either way. Silica's is 9.9 eV against a measured 8.9 (Afanas'ev and Stesmans, 2000), and MgO's barriers on GaN are 2.3 eV for holes and 0.1 for electrons, against a measured 1.2 and 2.8 (Supardan and colleagues, 2019)."], "against_photoemission": "This very pair wasn't compared. In the check's Al₂O₃ on 4H-SiC, the insulator's conduction edge over the channel's valence edge is 0.82 eV below one group's measured value, and the barrier for holes is 0.71 eV above one group's measured value. In the check's Al₂Hf₂O₇ on 4H-SiC, the insulator's conduction edge over the channel's valence edge is 0.24 eV below one group's measured value, and the barrier for holes is 1.01 eV above one group's measured value. This design may miss by another amount.", "quench_ps": 13.8, "partly_crystallised": false, "strongest_bragg_peak_of_the_cations": 0.27, "barriers_ev": {"electrons": 1.171, "holes": 2.024}, "r2scan_gap_at_one_k_point_ev": 2.532, "largest_force_left_ev_angstrom": 0.081, "structure_from_learned_potential": {"lattice_angstrom": [[9.228, 5.328, 0.0], [-9.228, 5.328, 0.0], [0.0, 0.0, 43.301]], "sites_fractional": [["Si", 0.9995, 0.4963, 0.6338], ["Si", 0.1647, 0.8291, 0.6334], ["Si", 0.0036, 0.0011, 0.6333], ["Si", 0.1717, 0.334, 0.6332], ["Si", 0.3338, 0.6683, 0.6334], ["Si", 0.3353, 0.1678, 0.6342], ["Si", 0.4994, 0.5011, 0.6305], ["Si", 0.6636, 0.8337, 0.6346], ["Si", 0.499, 0.9996, 0.6341], ["Si", 0.6699, 0.3366, 0.6327], ["Si", 0.8339, 0.6711, 0.6322], ["Si", 0.8342, 0.1666, 0.6337], ["C", 0.1654, 0.6641, 0.6189], ["C", 0.3315, 0.9988, 0.6197], ["C", 0.1695, 0.167, 0.6185], ["C", 0.3341, 0.5029, 0.6179], ["C", 0.4996, 0.8349, 0.6186], ["C", 0.5013, 0.333, 0.6182], ["C", 0.6669, 0.6694, 0.618], ["C", 0.8336, 0.9991, 0.6198], ["C", 0.6664, 0.1675, 0.6193], ["C", 0.8356, 0.5025, 0.6186], ["C", 0.0014, 0.8336, 0.6183], ["C", 0.0018, 0.3324, 0.6191], ["Si", 0.1663, 0.6661, 0.575], ["Si", 0.3328, 0.9997, 0.5754], ["Si", 0.1672, 0.1666, 0.575], ["Si", 0.3332, 0.5007, 0.5746], ["Si", 0.5, 0.8337, 0.5751], ["Si", 0.5, 0.3327, 0.5746], ["Si", 0.6668, 0.6677, 0.5746], ["Si", 0.8331, 0.9997, 0.5755], ["Si", 0.6663, 0.1667, 0.5752], ["Si", 0.8339, 0.5004, 0.5748], ["Si", 0.0004, 0.8333, 0.5748], ["Si", 0.0004, 0.3332, 0.5752], ["C", 0.1667, 0.5, 0.5603], ["C", 0.3333, 0.8333, 0.5603], ["C", 0.1667, 1.0, 0.5603], ["C", 0.3333, 0.3333, 0.5603], ["C", 0.5, 0.6667, 0.5603], ["C", 0.5, 0.1667, 0.5603], ["C", 0.6667, 0.5, 0.5603], ["C", 0.8333, 0.8333, 0.5603], ["C", 0.6667, 1.0, 0.5603], ["C", 0.8333, 0.3333, 0.5603], ["C", 0.0, 0.6667, 0.5603], ["C", 0.0, 0.1667, 0.5603], ["Si", 0.1667, 0.5, 0.5166], ["Si", 0.3333, 0.8333, 0.5166], ["Si", 0.1667, 1.0, 0.5166], ["Si", 0.3333, 0.3333, 0.5166], ["Si", 0.5, 0.6667, 0.5166], ["Si", 0.5, 0.1667, 0.5166], ["Si", 0.6667, 0.5, 0.5166], ["Si", 0.8333, 0.8333, 0.5166], ["Si", 0.6667, 1.0, 0.5166], ["Si", 0.8333, 0.3333, 0.5166], ["Si", 0.0, 0.6667, 0.5166], ["Si", 0.0, 0.1667, 0.5166], ["C", 0.1667, 0.6667, 0.502], ["C", 0.3333, 0.0, 0.502], ["C", 0.1667, 0.1667, 0.502], ["C", 0.3333, 0.5, 0.502], ["C", 0.5, 0.8333, 0.502], ["C", 0.5, 0.3333, 0.502], ["C", 0.6667, 0.6667, 0.502], ["C", 0.8333, 0.0, 0.502], ["C", 0.6667, 0.1667, 0.502], ["C", 0.8333, 0.5, 0.502], ["C", 0.0, 0.8333, 0.502], ["C", 0.0, 0.3333, 0.502], ["Si", 0.1667, 0.6667, 0.4584], ["Si", 0.3333, 0.0, 0.4584], ["Si", 0.1667, 0.1667, 0.4584], ["Si", 0.3333, 0.5, 0.4584], ["Si", 0.5, 0.8333, 0.4584], ["Si", 0.5, 0.3333, 0.4584], ["Si", 0.6667, 0.6667, 0.4584], ["Si", 0.8333, 0.0, 0.4584], ["Si", 0.6667, 0.1667, 0.4584], ["Si", 0.8333, 0.5, 0.4584], ["Si", 0.0, 0.8333, 0.4584], ["Si", 0.0, 0.3333, 0.4584], ["C", 1.0, 0.5, 0.444], ["C", 0.1667, 0.8333, 0.444], ["C", 0.0, 0.0, 0.444], ["C", 0.1667, 0.3333, 0.444], ["C", 0.3333, 0.6667, 0.444], ["C", 0.3333, 0.1667, 0.444], ["C", 0.5, 0.5, 0.444], ["C", 0.6667, 0.8333, 0.444], ["C", 0.5, 1.0, 0.444], ["C", 0.6667, 0.3333, 0.444], ["C", 0.8333, 0.6667, 0.444], ["C", 0.8333, 0.1667, 0.444], ["Si", 1.0, 0.5, 0.4003], ["Si", 0.1667, 0.8333, 0.4003], ["Si", 0.0, 0.0, 0.4003], ["Si", 0.1667, 0.3333, 0.4003], ["Si", 0.3333, 0.6667, 0.4003], ["Si", 0.3333, 0.1667, 0.4003], ["Si", 0.5, 0.5, 0.4003], ["Si", 0.6667, 0.8333, 0.4003], ["Si", 0.5, 1.0, 0.4003], ["Si", 0.6667, 0.3333, 0.4003], ["Si", 0.8333, 0.6667, 0.4003], ["Si", 0.8333, 0.1667, 0.4003], ["C", 0.1667, 0.6667, 0.3857], ["C", 0.3333, 0.0, 0.3857], ["C", 0.1667, 0.1667, 0.3857], ["C", 0.3333, 0.5, 0.3857], ["C", 0.5, 0.8333, 0.3857], ["C", 0.5, 0.3333, 0.3857], ["C", 0.6667, 0.6667, 0.3857], ["C", 0.8333, 0.0, 0.3857], ["C", 0.6667, 0.1667, 0.3857], ["C", 0.8333, 0.5, 0.3857], ["C", 0.0, 0.8333, 0.3857], ["C", 0.0, 0.3333, 0.3857], ["H", 0.1667, 0.6667, 0.361], ["H", 0.3333, 0.0, 0.361], ["H", 0.1667, 0.1667, 0.361], ["H", 0.3333, 0.5, 0.361], ["H", 0.5, 0.8333, 0.361], ["H", 0.5, 0.3333, 0.361], ["H", 0.6667, 0.6667, 0.361], ["H", 0.8333, 0.0, 0.361], ["H", 0.6667, 0.1667, 0.361], ["H", 0.8333, 0.5, 0.361], ["H", 0.0, 0.8333, 0.361], ["H", 0.0, 0.3333, 0.361], ["Si", 0.0016, 0.5033, 0.0006], ["Si", 0.1733, 0.8356, 0.9993], ["Si", 0.0011, 0.002, 0.0021], ["Si", 0.1636, 0.3334, 0.9995], ["Si", 0.3389, 0.6698, 0.9997], ["Si", 0.3297, 0.1656, 0.9999], ["Si", 0.5034, 0.5038, 0.9994], ["Si", 0.6684, 0.8382, 0.0008], ["Si", 0.5031, 0.0097, 0.9997], ["Si", 0.6661, 0.336, 0.0001], ["Si", 0.8372, 0.6756, 0.0011], ["Si", 0.8353, 0.176, 0.9989], ["C", 0.1709, 0.6692, 0.014], ["C", 0.3348, 0.0024, 0.0147], ["C", 0.1668, 0.1696, 0.015], ["C", 0.3346, 0.5012, 0.0134], ["C", 0.5019, 0.8392, 0.0138], ["C", 0.4985, 0.3348, 0.0136], ["C", 0.6682, 0.6709, 0.0152], ["C", 0.834, 0.0058, 0.0141], ["C", 0.669, 0.1715, 0.0148], ["C", 0.8336, 0.5048, 0.014], ["C", 0.0062, 0.8366, 0.0148], ["C", 0.0006, 0.3367, 0.0149], ["Si", 0.1677, 0.6672, 0.058], ["Si", 0.3335, 0.0003, 0.0582], ["Si", 0.1669, 0.1674, 0.0583], ["Si", 0.3334, 0.5, 0.0577], ["Si", 0.5002, 0.8345, 0.058], ["Si", 0.4996, 0.3335, 0.0578], ["Si", 0.6667, 0.6671, 0.0584], ["Si", 0.8331, 0.0014, 0.0581], ["Si", 0.6672, 0.1674, 0.0582], ["Si", 0.8331, 0.5007, 0.058], ["Si", 0.0015, 0.8337, 0.0584], ["Si", 0.9999, 0.3335, 0.0582], ["C", 0.1667, 0.5, 0.0726], ["C", 0.3333, 0.8333, 0.0726], ["C", 0.1667, 1.0, 0.0726], ["C", 0.3333, 0.3333, 0.0726], ["C", 0.5, 0.6667, 0.0726], ["C", 0.5, 0.1667, 0.0726], ["C", 0.6667, 0.5, 0.0726], ["C", 0.8333, 0.8333, 0.0726], ["C", 0.6667, 1.0, 0.0726], ["C", 0.8333, 0.3333, 0.0726], ["C", 0.0, 0.6667, 0.0726], ["C", 0.0, 0.1667, 0.0726], ["Si", 0.1667, 0.5, 0.1163], ["Si", 0.3333, 0.8333, 0.1163], ["Si", 0.1667, 1.0, 0.1163], ["Si", 0.3333, 0.3333, 0.1163], ["Si", 0.5, 0.6667, 0.1163], ["Si", 0.5, 0.1667, 0.1163], ["Si", 0.6667, 0.5, 0.1163], ["Si", 0.8333, 0.8333, 0.1163], ["Si", 0.6667, 1.0, 0.1163], ["Si", 0.8333, 0.3333, 0.1163], ["Si", 0.0, 0.6667, 0.1163], ["Si", 0.0, 0.1667, 0.1163], ["C", 0.1667, 0.6667, 0.1309], ["C", 0.3333, 0.0, 0.1309], ["C", 0.1667, 0.1667, 0.1309], ["C", 0.3333, 0.5, 0.1309], ["C", 0.5, 0.8333, 0.1309], ["C", 0.5, 0.3333, 0.1309], ["C", 0.6667, 0.6667, 0.1309], ["C", 0.8333, 0.0, 0.1309], ["C", 0.6667, 0.1667, 0.1309], ["C", 0.8333, 0.5, 0.1309], ["C", 0.0, 0.8333, 0.1309], ["C", 0.0, 0.3333, 0.1309], ["Si", 0.1667, 0.6667, 0.1745], ["Si", 0.3333, 0.0, 0.1745], ["Si", 0.1667, 0.1667, 0.1745], ["Si", 0.3333, 0.5, 0.1745], ["Si", 0.5, 0.8333, 0.1745], ["Si", 0.5, 0.3333, 0.1745], ["Si", 0.6667, 0.6667, 0.1745], ["Si", 0.8333, 0.0, 0.1745], ["Si", 0.6667, 0.1667, 0.1745], ["Si", 0.8333, 0.5, 0.1745], ["Si", 0.0, 0.8333, 0.1745], ["Si", 0.0, 0.3333, 0.1745], ["C", 1.0, 0.5, 0.1889], ["C", 0.1667, 0.8333, 0.1889], ["C", 0.0, 0.0, 0.1889], ["C", 0.1667, 0.3333, 0.1889], ["C", 0.3333, 0.6667, 0.1889], ["C", 0.3333, 0.1667, 0.1889], ["C", 0.5, 0.5, 0.1889], ["C", 0.6667, 0.8333, 0.1889], ["C", 0.5, 1.0, 0.1889], ["C", 0.6667, 0.3333, 0.1889], ["C", 0.8333, 0.6667, 0.1889], ["C", 0.8333, 0.1667, 0.1889], ["Si", 1.0, 0.5, 0.2326], ["Si", 0.1667, 0.8333, 0.2326], ["Si", 0.0, 0.0, 0.2326], ["Si", 0.1667, 0.3333, 0.2326], ["Si", 0.3333, 0.6667, 0.2326], ["Si", 0.3333, 0.1667, 0.2326], ["Si", 0.5, 0.5, 0.2326], ["Si", 0.6667, 0.8333, 0.2326], ["Si", 0.5, 1.0, 0.2326], ["Si", 0.6667, 0.3333, 0.2326], ["Si", 0.8333, 0.6667, 0.2326], ["Si", 0.8333, 0.1667, 0.2326], ["C", 0.1667, 0.6667, 0.2472], ["C", 0.3333, 0.0, 0.2472], ["C", 0.1667, 0.1667, 0.2472], ["C", 0.3333, 0.5, 0.2472], ["C", 0.5, 0.8333, 0.2472], ["C", 0.5, 0.3333, 0.2472], ["C", 0.6667, 0.6667, 0.2472], ["C", 0.8333, 0.0, 0.2472], ["C", 0.6667, 0.1667, 0.2472], ["C", 0.8333, 0.5, 0.2472], ["C", 0.0, 0.8333, 0.2472], ["C", 0.0, 0.3333, 0.2472], ["H", 0.1667, 0.6667, 0.2719], ["H", 0.3333, 0.0, 0.2719], ["H", 0.1667, 0.1667, 0.2719], ["H", 0.3333, 0.5, 0.2719], ["H", 0.5, 0.8333, 0.2719], ["H", 0.5, 0.3333, 0.2719], ["H", 0.6667, 0.6667, 0.2719], ["H", 0.8333, 0.0, 0.2719], ["H", 0.6667, 0.1667, 0.2719], ["H", 0.8333, 0.5, 0.2719], ["H", 0.0, 0.8333, 0.2719], ["H", 0.0, 0.3333, 0.2719], ["Al", 0.1187, 0.0162, 0.8379], ["O", 0.8223, 0.6719, 0.6706], ["O", 0.347, 0.21, 0.7317], ["O", 0.1529, 0.8094, 0.672], ["O", 0.3433, 0.8651, 0.914], ["Al", 0.1052, 0.6471, 0.6947], ["Zr", 0.8551, 0.0747, 0.8783], ["O", 0.8098, 0.3455, 0.9167], ["O", 0.6905, 0.7023, 0.9175], ["O", 0.4919, 0.2658, 0.7942], ["O", 0.4197, 0.4559, 0.8529], ["O", 0.0262, 0.1185, 0.8467], ["Zr", 0.7788, 0.376, 0.8703], ["O", 0.142, 0.5445, 0.9149], ["O", 0.4383, 0.9038, 0.7304], ["O", 0.5835, 0.2789, 0.8481], ["Zr", 0.2686, 0.8169, 0.7646], ["O", 0.5994, 0.2021, 0.7252], ["O", 0.4315, 0.6302, 0.9032], ["O", 0.605, 0.0701, 0.8043], ["O", 0.4998, 0.7197, 0.8369], ["O", 0.9711, 0.2934, 0.8013], ["O", 0.6844, 0.3608, 0.6715], ["O", 0.1415, 0.3161, 0.962], ["O", 0.6698, 0.0411, 0.9079], ["Al", 0.6062, 0.6125, 0.7493], ["O", 0.3259, 0.9973, 0.791], ["O", 0.2364, 0.0654, 0.9085], ["O", 0.8267, 0.2327, 0.8586], ["O", 0.2034, 0.6421, 0.7267], ["O", 0.6547, 0.7965, 0.7404], ["Al", 0.4959, 0.9824, 0.8914], ["Zr", 0.3539, 0.526, 0.8124], ["Zr", 0.49, 0.778, 0.705], ["O", 0.414, 0.5758, 0.7277], ["Al", 0.0272, 0.1596, 0.8053], ["O", 0.7629, 0.5976, 0.7689], ["Zr", 0.6025, 0.6624, 0.8702], ["O", 0.0544, 0.6626, 0.781], ["O", 0.5977, 0.4281, 0.8971], ["Al", 0.9868, 0.3747, 0.9346], ["O", 0.4919, 0.9975, 0.672], ["Al", 0.8096, 0.9674, 0.7488], ["O", 0.8455, 0.0438, 0.7865], ["O", 0.3066, 0.1418, 0.9624], ["Al", 0.8327, 0.8509, 0.9408], ["O", 0.6689, 0.8313, 0.9623], ["O", 0.2064, 0.526, 0.7815], ["Al", 0.6692, 0.514, 0.6854], ["Al", 0.4662, 0.1148, 0.8223], ["Al", 0.9249, 0.6849, 0.8626], ["O", 0.507, 0.0374, 0.962], ["Al", 0.3376, 0.0171, 0.9363], ["O", 0.9673, 0.6613, 0.7183], ["Zr", 0.409, 0.0679, 0.7076], ["O", 0.3297, 0.6749, 0.6714], ["O", 0.9488, 0.9445, 0.736], ["O", 0.664, 0.3345, 0.9622], ["O", 0.9614, 0.5475, 0.8503], ["Al", 0.5147, 0.8849, 0.822], ["O", 0.3495, 0.1759, 0.6725], ["Zr", 0.7893, 0.2712, 0.7057], ["Zr", 0.4078, 0.2473, 0.8817], ["Zr", 0.0344, 0.5, 0.8109], ["O", 0.5193, 0.5415, 0.7859], ["Zr", 0.337, 0.358, 0.7036], ["O", 0.0459, 0.8543, 0.8549], ["O", 0.3582, 0.6775, 0.961], ["O", 0.9291, 0.9875, 0.9121], ["O", 0.2926, 0.3235, 0.9049], ["O", 0.6427, 0.8265, 0.6722], ["Zr", 0.7794, 0.2024, 0.7784], ["O", 0.5963, 0.488, 0.7213], ["O", 0.8299, 0.176, 0.6708], ["O", 0.1983, 0.8346, 0.9609], ["O", 0.9971, 0.4921, 0.6723], ["O", 0.9893, 0.9897, 0.9646], ["O", 0.0898, 0.0294, 0.7975], ["O", 0.4641, 0.9682, 0.8517], ["Zr", 0.0177, 0.8702, 0.705], ["O", 0.5023, 0.1432, 0.9097], ["Zr", 0.6518, 0.465, 0.8064], ["O", 0.8028, 0.4007, 0.8017], ["Al", 0.6689, 0.174, 0.9367], ["O", 0.7857, 0.1137, 0.7352], ["O", 0.1987, 0.3386, 0.6698], ["Zr", 0.2852, 0.1631, 0.7762], ["O", 0.8318, 0.1988, 0.9609], ["O", 0.8802, 0.3979, 0.7446], ["O", 0.8855, 0.6147, 0.9004], ["O", 0.519, 0.5216, 0.9615], ["O", 0.0077, 0.5076, 0.9632], ["Al", 0.905, 0.5737, 0.7543], ["Al", 0.229, 0.5044, 0.7424], ["O", 0.5075, 0.4971, 0.6684], ["Zr", 0.2355, 0.4616, 0.8862], ["O", 0.2307, 0.2989, 0.799], ["Al", 0.5219, 0.668, 0.94], ["O", 0.741, 0.6027, 0.8456], ["O", 0.3107, 0.1217, 0.8435], ["O", 0.2092, 0.9323, 0.7301], ["O", 0.0307, 0.2705, 0.9066], ["O", 0.3952, 0.7843, 0.7925], ["O", 0.1865, 0.4998, 0.8432], ["Al", 0.2345, 0.7089, 0.9365], ["O", 0.1757, 0.3317, 0.731], ["Zr", 0.7331, 0.5183, 0.9313], ["Zr", 0.1261, 0.1516, 0.9298], ["O", 0.8397, 0.6969, 0.963], ["O", 0.7276, 0.8769, 0.864], ["O", 0.0159, 0.9928, 0.6704]]}, "structure_after_r2scan": {"lattice_angstrom": [[9.228, 5.328, 0.0], [-9.228, 5.328, 0.0], [0.0, 0.0, 43.301]], "sites_fractional": [["Si", 0.9987, 0.4947, 0.6332], ["Si", 0.1643, 0.8277, 0.6331], ["Si", 0.0023, 0.9985, 0.6334], ["Si", 0.1704, 0.3322, 0.6331], ["Si", 0.3313, 0.6665, 0.6332], ["Si", 0.3341, 0.1657, 0.6338], ["Si", 0.4985, 0.4989, 0.6306], ["Si", 0.6616, 0.831, 0.6344], ["Si", 0.4989, 0.9993, 0.6336], ["Si", 0.6691, 0.3343, 0.6323], ["Si", 0.8329, 0.6687, 0.6321], ["Si", 0.8341, 0.1649, 0.6332], ["C", 0.1644, 0.663, 0.6185], ["C", 0.3309, 0.9974, 0.6195], ["C", 0.168, 0.1651, 0.6186], ["C", 0.3334, 0.5015, 0.6181], ["C", 0.4982, 0.8331, 0.6187], ["C", 0.5004, 0.3313, 0.6182], ["C", 0.6659, 0.6674, 0.6181], ["C", 0.8325, 0.9967, 0.6199], ["C", 0.6665, 0.1662, 0.6189], ["C", 0.8346, 0.5007, 0.6185], ["C", 0.0005, 0.8317, 0.6183], ["C", 0.0014, 0.3309, 0.6188], ["Si", 0.1662, 0.6659, 0.5749], ["Si", 0.3325, 0.9994, 0.5753], ["Si", 0.1669, 0.1662, 0.5751], ["Si", 0.3332, 0.5006, 0.5747], ["Si", 0.4996, 0.8332, 0.5751], ["Si", 0.4999, 0.3324, 0.5747], ["Si", 0.6666, 0.6673, 0.5747], ["Si", 0.833, 0.9991, 0.5755], ["Si", 0.6664, 0.1665, 0.5751], ["Si", 0.8337, 0.5002, 0.5748], ["Si", 0.0002, 0.8329, 0.5748], ["Si", 0.0005, 0.3329, 0.5751], ["C", 0.1667, 0.5, 0.5603], ["C", 0.3333, 0.8333, 0.5603], ["C", 0.1667, 1.0, 0.5603], ["C", 0.3333, 0.3333, 0.5603], ["C", 0.5, 0.6667, 0.5603], ["C", 0.5, 0.1667, 0.5603], ["C", 0.6667, 0.5, 0.5603], ["C", 0.8333, 0.8333, 0.5603], ["C", 0.6667, 1.0, 0.5603], ["C", 0.8333, 0.3333, 0.5603], ["C", 0.0, 0.6667, 0.5603], ["C", 0.0, 0.1667, 0.5603], ["Si", 0.1667, 0.5, 0.5166], ["Si", 0.3333, 0.8333, 0.5166], ["Si", 0.1667, 1.0, 0.5166], ["Si", 0.3333, 0.3333, 0.5166], ["Si", 0.5, 0.6667, 0.5166], ["Si", 0.5, 0.1667, 0.5166], ["Si", 0.6667, 0.5, 0.5166], ["Si", 0.8333, 0.8333, 0.5166], ["Si", 0.6667, 1.0, 0.5166], ["Si", 0.8333, 0.3333, 0.5166], ["Si", 0.0, 0.6667, 0.5166], ["Si", 0.0, 0.1667, 0.5166], ["C", 0.1667, 0.6667, 0.502], ["C", 0.3333, 0.0, 0.502], ["C", 0.1667, 0.1667, 0.502], ["C", 0.3333, 0.5, 0.502], ["C", 0.5, 0.8333, 0.502], ["C", 0.5, 0.3333, 0.502], ["C", 0.6667, 0.6667, 0.502], ["C", 0.8333, 0.0, 0.502], ["C", 0.6667, 0.1667, 0.502], ["C", 0.8333, 0.5, 0.502], ["C", 0.0, 0.8333, 0.502], ["C", 0.0, 0.3333, 0.502], ["Si", 0.1667, 0.6667, 0.4584], ["Si", 0.3333, 0.0, 0.4584], ["Si", 0.1667, 0.1667, 0.4584], ["Si", 0.3333, 0.5, 0.4584], ["Si", 0.5, 0.8333, 0.4584], ["Si", 0.5, 0.3333, 0.4584], ["Si", 0.6667, 0.6667, 0.4584], ["Si", 0.8333, 0.0, 0.4584], ["Si", 0.6667, 0.1667, 0.4584], ["Si", 0.8333, 0.5, 0.4584], ["Si", 0.0, 0.8333, 0.4584], ["Si", 0.0, 0.3333, 0.4584], ["C", 1.0, 0.5, 0.444], ["C", 0.1667, 0.8333, 0.444], ["C", 0.0, 0.0, 0.444], ["C", 0.1667, 0.3333, 0.444], ["C", 0.3333, 0.6667, 0.444], ["C", 0.3333, 0.1667, 0.444], ["C", 0.5, 0.5, 0.444], ["C", 0.6667, 0.8333, 0.444], ["C", 0.5, 1.0, 0.444], ["C", 0.6667, 0.3333, 0.444], ["C", 0.8333, 0.6667, 0.444], ["C", 0.8333, 0.1667, 0.444], ["Si", 1.0, 0.5, 0.4003], ["Si", 0.1667, 0.8333, 0.4003], ["Si", 0.0, 0.0, 0.4003], ["Si", 0.1667, 0.3333, 0.4003], ["Si", 0.3333, 0.6667, 0.4003], ["Si", 0.3333, 0.1667, 0.4003], ["Si", 0.5, 0.5, 0.4003], ["Si", 0.6667, 0.8333, 0.4003], ["Si", 0.5, 1.0, 0.4003], ["Si", 0.6667, 0.3333, 0.4003], ["Si", 0.8333, 0.6667, 0.4003], ["Si", 0.8333, 0.1667, 0.4003], ["C", 0.1667, 0.6667, 0.3857], ["C", 0.3333, 0.0, 0.3857], ["C", 0.1667, 0.1667, 0.3857], ["C", 0.3333, 0.5, 0.3857], ["C", 0.5, 0.8333, 0.3857], ["C", 0.5, 0.3333, 0.3857], ["C", 0.6667, 0.6667, 0.3857], ["C", 0.8333, 0.0, 0.3857], ["C", 0.6667, 0.1667, 0.3857], ["C", 0.8333, 0.5, 0.3857], ["C", 0.0, 0.8333, 0.3857], ["C", 0.0, 0.3333, 0.3857], ["H", 0.1667, 0.6667, 0.361], ["H", 0.3333, 0.0, 0.361], ["H", 0.1667, 0.1667, 0.361], ["H", 0.3333, 0.5, 0.361], ["H", 0.5, 0.8333, 0.361], ["H", 0.5, 0.3333, 0.361], ["H", 0.6667, 0.6667, 0.361], ["H", 0.8333, 0.0, 0.361], ["H", 0.6667, 0.1667, 0.361], ["H", 0.8333, 0.5, 0.361], ["H", 0.0, 0.8333, 0.361], ["H", 0.0, 0.3333, 0.361], ["Si", 0.001, 0.5012, 0.0003], ["Si", 0.1714, 0.8328, 0.9995], ["Si", 0.9987, 0.9987, 0.0019], ["Si", 0.1607, 0.3305, 0.999], ["Si", 0.3371, 0.667, 0.9997], ["Si", 0.328, 0.1624, 0.9996], ["Si", 0.5014, 0.5008, 0.9992], ["Si", 0.6665, 0.8349, 0.0006], ["Si", 0.5011, 0.0062, 0.9997], ["Si", 0.6644, 0.3327, 1.0], ["Si", 0.8354, 0.6724, 0.0008], ["Si", 0.8332, 0.1722, 0.9993], ["C", 0.1695, 0.6668, 0.0141], ["C", 0.3333, 0.9999, 0.0147], ["C", 0.1651, 0.1671, 0.0145], ["C", 0.3325, 0.4983, 0.0132], ["C", 0.5005, 0.8365, 0.0136], ["C", 0.4971, 0.3322, 0.0134], ["C", 0.6668, 0.6682, 0.015], ["C", 0.8322, 0.0027, 0.0141], ["C", 0.6671, 0.1686, 0.0148], ["C", 0.8327, 0.5022, 0.0136], ["C", 0.0043, 0.834, 0.0147], ["C", 0.9989, 0.3345, 0.0149], ["Si", 0.1675, 0.6667, 0.058], ["Si", 0.3332, 0.9998, 0.0581], ["Si", 0.1666, 0.167, 0.0581], ["Si", 0.3329, 0.4993, 0.0576], ["Si", 0.5, 0.834, 0.0579], ["Si", 0.4991, 0.333, 0.0576], ["Si", 0.6665, 0.6667, 0.0583], ["Si", 0.8327, 0.0008, 0.058], ["Si", 0.6668, 0.1669, 0.0582], ["Si", 0.833, 0.5002, 0.0578], ["Si", 0.0013, 0.8332, 0.0583], ["Si", 0.9996, 0.3332, 0.0581], ["C", 0.1667, 0.5, 0.0726], ["C", 0.3333, 0.8333, 0.0726], ["C", 0.1667, 1.0, 0.0726], ["C", 0.3333, 0.3333, 0.0726], ["C", 0.5, 0.6667, 0.0726], ["C", 0.5, 0.1667, 0.0726], ["C", 0.6667, 0.5, 0.0726], ["C", 0.8333, 0.8333, 0.0726], ["C", 0.6667, 1.0, 0.0726], ["C", 0.8333, 0.3333, 0.0726], ["C", 0.0, 0.6667, 0.0726], ["C", 0.0, 0.1667, 0.0726], ["Si", 0.1667, 0.5, 0.1163], ["Si", 0.3333, 0.8333, 0.1163], ["Si", 0.1667, 1.0, 0.1163], ["Si", 0.3333, 0.3333, 0.1163], ["Si", 0.5, 0.6667, 0.1163], ["Si", 0.5, 0.1667, 0.1163], ["Si", 0.6667, 0.5, 0.1163], ["Si", 0.8333, 0.8333, 0.1163], ["Si", 0.6667, 1.0, 0.1163], ["Si", 0.8333, 0.3333, 0.1163], ["Si", 0.0, 0.6667, 0.1163], ["Si", 0.0, 0.1667, 0.1163], ["C", 0.1667, 0.6667, 0.1309], ["C", 0.3333, 0.0, 0.1309], ["C", 0.1667, 0.1667, 0.1309], ["C", 0.3333, 0.5, 0.1309], ["C", 0.5, 0.8333, 0.1309], ["C", 0.5, 0.3333, 0.1309], ["C", 0.6667, 0.6667, 0.1309], ["C", 0.8333, 0.0, 0.1309], ["C", 0.6667, 0.1667, 0.1309], ["C", 0.8333, 0.5, 0.1309], ["C", 0.0, 0.8333, 0.1309], ["C", 0.0, 0.3333, 0.1309], ["Si", 0.1667, 0.6667, 0.1745], ["Si", 0.3333, 0.0, 0.1745], ["Si", 0.1667, 0.1667, 0.1745], ["Si", 0.3333, 0.5, 0.1745], ["Si", 0.5, 0.8333, 0.1745], ["Si", 0.5, 0.3333, 0.1745], ["Si", 0.6667, 0.6667, 0.1745], ["Si", 0.8333, 0.0, 0.1745], ["Si", 0.6667, 0.1667, 0.1745], ["Si", 0.8333, 0.5, 0.1745], ["Si", 0.0, 0.8333, 0.1745], ["Si", 0.0, 0.3333, 0.1745], ["C", 1.0, 0.5, 0.1889], ["C", 0.1667, 0.8333, 0.1889], ["C", 0.0, 0.0, 0.1889], ["C", 0.1667, 0.3333, 0.1889], ["C", 0.3333, 0.6667, 0.1889], ["C", 0.3333, 0.1667, 0.1889], ["C", 0.5, 0.5, 0.1889], ["C", 0.6667, 0.8333, 0.1889], ["C", 0.5, 1.0, 0.1889], ["C", 0.6667, 0.3333, 0.1889], ["C", 0.8333, 0.6667, 0.1889], ["C", 0.8333, 0.1667, 0.1889], ["Si", 1.0, 0.5, 0.2326], ["Si", 0.1667, 0.8333, 0.2326], ["Si", 0.0, 0.0, 0.2326], ["Si", 0.1667, 0.3333, 0.2326], ["Si", 0.3333, 0.6667, 0.2326], ["Si", 0.3333, 0.1667, 0.2326], ["Si", 0.5, 0.5, 0.2326], ["Si", 0.6667, 0.8333, 0.2326], ["Si", 0.5, 1.0, 0.2326], ["Si", 0.6667, 0.3333, 0.2326], ["Si", 0.8333, 0.6667, 0.2326], ["Si", 0.8333, 0.1667, 0.2326], ["C", 0.1667, 0.6667, 0.2472], ["C", 0.3333, 0.0, 0.2472], ["C", 0.1667, 0.1667, 0.2472], ["C", 0.3333, 0.5, 0.2472], ["C", 0.5, 0.8333, 0.2472], ["C", 0.5, 0.3333, 0.2472], ["C", 0.6667, 0.6667, 0.2472], ["C", 0.8333, 0.0, 0.2472], ["C", 0.6667, 0.1667, 0.2472], ["C", 0.8333, 0.5, 0.2472], ["C", 0.0, 0.8333, 0.2472], ["C", 0.0, 0.3333, 0.2472], ["H", 0.1667, 0.6667, 0.2719], ["H", 0.3333, 0.0, 0.2719], ["H", 0.1667, 0.1667, 0.2719], ["H", 0.3333, 0.5, 0.2719], ["H", 0.5, 0.8333, 0.2719], ["H", 0.5, 0.3333, 0.2719], ["H", 0.6667, 0.6667, 0.2719], ["H", 0.8333, 0.0, 0.2719], ["H", 0.6667, 0.1667, 0.2719], ["H", 0.8333, 0.5, 0.2719], ["H", 0.0, 0.8333, 0.2719], ["H", 0.0, 0.3333, 0.2719], ["Al", 0.1121, 0.0026, 0.8375], ["O", 0.8211, 0.6678, 0.6706], ["O", 0.3489, 0.2032, 0.7317], ["O", 0.1542, 0.8076, 0.6718], ["O", 0.3368, 0.8533, 0.9143], ["Al", 0.1139, 0.6425, 0.6935], ["Zr", 0.8499, 0.0655, 0.8781], ["O", 0.8086, 0.3344, 0.9171], ["O", 0.6863, 0.6939, 0.917], ["O", 0.4842, 0.2542, 0.7943], ["O", 0.4118, 0.4416, 0.854], ["O", 0.0172, 0.1028, 0.8462], ["Zr", 0.7717, 0.3637, 0.8713], ["O", 0.1388, 0.5341, 0.9146], ["O", 0.4297, 0.8915, 0.7289], ["O", 0.5785, 0.2665, 0.848], ["Zr", 0.2616, 0.8064, 0.7638], ["O", 0.5957, 0.1904, 0.7254], ["O", 0.428, 0.6221, 0.9028], ["O", 0.5983, 0.0581, 0.8043], ["O", 0.4894, 0.703, 0.8355], ["O", 0.965, 0.278, 0.8001], ["O", 0.6824, 0.3552, 0.6713], ["O", 0.1328, 0.3112, 0.9615], ["O", 0.6643, 0.0302, 0.908], ["Al", 0.6046, 0.6004, 0.7496], ["O", 0.3198, 0.9869, 0.7912], ["O", 0.2305, 0.0532, 0.9087], ["O", 0.823, 0.2237, 0.8585], ["O", 0.1996, 0.6294, 0.7271], ["O", 0.6475, 0.7822, 0.7403], ["Al", 0.4895, 0.9691, 0.8915], ["Zr", 0.344, 0.4986, 0.8125], ["Zr", 0.4861, 0.7656, 0.7051], ["O", 0.4076, 0.5622, 0.7269], ["Al", 0.0164, 0.1412, 0.8046], ["O", 0.761, 0.5852, 0.7684], ["Zr", 0.5953, 0.6548, 0.8692], ["O", 0.0503, 0.6458, 0.7805], ["O", 0.593, 0.4119, 0.8977], ["Al", 0.9862, 0.3626, 0.9357], ["O", 0.4943, 0.0009, 0.6713], ["Al", 0.8024, 0.9533, 0.7482], ["O", 0.8363, 0.028, 0.7859], ["O", 0.3032, 0.1354, 0.9622], ["Al", 0.8283, 0.8429, 0.9405], ["O", 0.6658, 0.8253, 0.9619], ["O", 0.2045, 0.5115, 0.7819], ["Al", 0.6684, 0.5084, 0.6853], ["Al", 0.4602, 0.1031, 0.8222], ["Al", 0.9154, 0.6707, 0.8616], ["O", 0.5044, 0.032, 0.9619], ["Al", 0.3336, 0.0068, 0.9367], ["O", 0.971, 0.654, 0.7177], ["Zr", 0.406, 0.0606, 0.7071], ["O", 0.3203, 0.6716, 0.6715], ["O", 0.9404, 0.9297, 0.7352], ["O", 0.6619, 0.3289, 0.962], ["O", 0.9473, 0.5312, 0.8489], ["Al", 0.5067, 0.8711, 0.8214], ["O", 0.3465, 0.172, 0.6723], ["Zr", 0.7843, 0.2603, 0.7049], ["Zr", 0.4022, 0.2359, 0.8817], ["Zr", 0.0287, 0.4834, 0.8106], ["O", 0.5151, 0.5277, 0.7858], ["Zr", 0.3327, 0.3471, 0.703], ["O", 0.039, 0.839, 0.8537], ["O", 0.3543, 0.6715, 0.9608], ["O", 0.925, 0.9764, 0.9115], ["O", 0.2875, 0.3121, 0.9052], ["O", 0.6365, 0.8187, 0.672], ["Zr", 0.7709, 0.1871, 0.7775], ["O", 0.596, 0.4795, 0.7212], ["O", 0.8312, 0.1711, 0.6704], ["O", 0.1953, 0.8296, 0.9611], ["O", 0.9982, 0.4902, 0.6714], ["O", 0.9839, 0.9833, 0.9643], ["O", 0.0815, 0.0138, 0.7971], ["O", 0.4578, 0.9542, 0.8516], ["Zr", 0.0136, 0.8602, 0.7042], ["O", 0.497, 0.1309, 0.9095], ["Zr", 0.6491, 0.4506, 0.8055], ["O", 0.797, 0.3846, 0.7996], ["Al", 0.6658, 0.1648, 0.9368], ["O", 0.7791, 0.0995, 0.7345], ["O", 0.1961, 0.3368, 0.6699], ["Zr", 0.2775, 0.1456, 0.7752], ["O", 0.829, 0.1923, 0.9612], ["O", 0.8791, 0.3864, 0.7431], ["O", 0.8772, 0.6004, 0.8995], ["O", 0.516, 0.5168, 0.9613], ["O", 0.0117, 0.506, 0.9628], ["Al", 0.9036, 0.5619, 0.7531], ["Al", 0.2247, 0.4911, 0.7426], ["O", 0.5068, 0.4934, 0.6686], ["Zr", 0.2311, 0.4506, 0.8864], ["O", 0.223, 0.2811, 0.799], ["Al", 0.5184, 0.6624, 0.9397], ["O", 0.7311, 0.5917, 0.8452], ["O", 0.3039, 0.1084, 0.8439], ["O", 0.2054, 0.928, 0.7307], ["O", 0.0261, 0.2587, 0.9065], ["O", 0.3917, 0.7806, 0.7907], ["O", 0.178, 0.4819, 0.8433], ["Al", 0.2249, 0.6969, 0.937], ["O", 0.1735, 0.3174, 0.7317], ["Zr", 0.7278, 0.5103, 0.9313], ["Zr", 0.1218, 0.1408, 0.9298], ["O", 0.8379, 0.6916, 0.9625], ["O", 0.7164, 0.869, 0.8632], ["O", 0.0143, 0.9877, 0.6705]]}, "definitions": "The barrier for holes is the channel's valence edge less the insulator's, and that for electrons is the insulator's conduction edge less the channel's. By our own rule, the glass's valence edge passes over one filled level for every 20 anions, which in oxides usually puts it 0.2 to 0.7 eV under the highest, and with nitrogen can put it further. Its conduction edge passes over up to as many empty levels that are spread over fewer than ten atoms.", "run_times": ["r²SCAN and HSE06 on the channel's crystal (8 atoms): 8 s on 16 vCPUs (Intel Xeon).", "melt, quench and vibrations of the glass with PET-MAD, 6 runs (110 atoms): 1,083 to 4,447 s each on 4 vCPUs (AMD EPYC, Intel Xeon).", "r²SCAN relaxation of the glass in the DFT code, 6 runs (110 atoms): 102 to 348 s each on 16 vCPUs (AMD EPYC, Intel Xeon).", "levels of the glass in the DFT code, once with HSE06 and twice with dielectric-dependent PBE0, 6 runs (110 atoms): 188 to 1,112 s each on 16 vCPUs (AMD EPYC, Intel Xeon).", "melt and quench of the insulator on the channel with PET-MAD, 10 runs (279 atoms): 1,060 to 5,962 s each on 16 vCPUs (AMD EPYC, Intel Xeon).", "r²SCAN relaxation of the stack in the DFT code, 10 runs (375 atoms): 129 to 354 s each on 16 vCPUs (AMD EPYC, Intel Xeon)."]}